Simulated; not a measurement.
{"formula": "SrSnO3", "space_group": "Pm-3m", "property": "refractive index and optical absorption", "method": {"name": "r²SCAN by independent particles, moved to HSE06's gap, without excitons, local fields, phonons or spin–orbit coupling", "program": "dft", "known_error": "In our tests on 54 crystals with direct gaps over 1.2 eV, it missed the refractive index measured below the gap by 3% on average, while Abbe numbers were about a quarter too high, and absorption near the edge was often only half the measured."}, "notes": ["The onsets share the error of HSE06's gap. In our tests on 31 oxides and halides of Zn, Cd, Ga, In, Ge, Sn or Sb, HSE06's gap was nearly always narrower than the measured one, by 0.55 eV on average.", "The remaining notes are on the crystal's structure and ground state.", "The gap of an oxide of Zn, Cd, In or tetravalent Sn in r²SCAN is often half the real one."], "caution": "Some of these results are doubtful; see the notes after them.", "structure": {"cell": {"a": 4.06}, "sites": [["Sr", "1a", 0, 0, 0], ["Sn", "1b", 0.5, 0.5, 0.5], ["O", "3c", 0, 0.5, 0.5]], "relaxed_in": "r²SCAN", "starting_structure": "a calculated one from the Materials Project"}, "values": {"refractive_index_at_long_wavelengths": 1.89, "electronic_permittivity": 3.59, "refractive_index_at_589_nm": 1.93, "abbe_number": 36, "onset_of_direct_absorption_at_1_per_μm_eV": 3.99, "onset_above_band_gap_eV": 0.84, "onset_of_direct_absorption_at_10_per_μm_eV": 5.42, "direct_absorption_at_589_nm_per_μm": 0, "efficiency_of_an_ideal_solar_cell_0.5_μm_thick_by_direct_absorption_percent": 0.0}, "ground_state": {"method": "r²SCAN", "program": "dft", "energy_above_hull_meV_per_atom": 35, "magnetic_order": "none"}, "notes_on_the_results": {"notes": ["Every transition is moved up by 0.94 eV, which makes the least direct gap 3.98 eV, as in HSE06. The band gap in HSE06 is 3.15 eV, and without phonons nothing is absorbed between the two.", "The transition across r²SCAN's least direct gap, at Γ, is allowed: its Kane energy 2|p|²/m is 7.5 eV, as a mean over polarisations. That is summed over the 3 transitions within about 0.03 eV of the lowest.", "Up to 11 eV, the mean ε₂, smoothed, has peaks of 5.9 at 9.2 eV and 4.4 at 10.4 eV.", "Sunlight (AM1.5G) offers 1.2 mA/cm² above the band gap of 3.15 eV, of which a film 500 nm thick on a mirror, with no reflection at its front, absorbs 0.0. With only the radiative loss of a perfect absorber with that gap, a film's efficiency would be 0.0%. That counts only direct absorption. With so indirect a gap a real film also absorbs with a phonon's help, as silicon does, and could be far more efficient.", "The remaining notes are on the crystal's structure and ground state.", "The crystal lies 35 meV per atom above another structure of this formula, a measured one (COD 9014162) in space group Pnma."]}, "run_times": {"this_property": ["HSE06 single point (5 atoms, 128 k-points): 4 s on 16 vCPUs (AMD EPYC).", "r²SCAN single point with independent-particle optics, 2 runs (5 atoms, 256 k-points): 5 s (1 k-point for the optics, 14 empty bands) and 6 s (21 empty bands) on 4 vCPUs (AMD EPYC).", "Together these used 1.8 vCPU-minutes."]}}